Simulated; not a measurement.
{"formula": "MgIn2Sn5", "space_group": "Imm2", "property": "plasma frequency and Fermi velocity", "method": {"name": "r²SCAN", "program": "The DFT code and BoltzTraP2 26.3.1", "known_error": "In our tests on 28 metals, its plasma frequencies missed the measured ones by 13% in the median and were mostly too high, most of all in the magnets Fe and FeSn, at 1.7 and 2.6 times the measured."}, "notes": ["BoltzTraP2 interpolated the bands from 9955 irreducible k-points. The sums over the Fermi surface are at 300 K, without spin–orbit coupling. The plasma frequency is Drude's, unscreened. All electrons are taken to have one mean free path λ, which isn't calculated. Correlations that make electrons heavier are left out.", "The remaining notes are on the crystal's structure and ground state.", "r²SCAN puts grey tin, the reference for Sn, about 0.1 eV per atom too far below white tin, the metal (against the real difference in Mehl et al., arXiv:2010.07168). So a metal's formation energy can be about 0.1 eV too high for each Sn atom, as our fit to measured intermetallics also finds, with a wide scatter. That changes its energy above the hull only where elemental Sn is a competing phase."], "values": {"plasma_frequency_eV": 7.3, "rms_fermi_velocity_1e5_m_per_s": 10.4, "resistivity_times_mean_free_path_1e-16_ohm_m2": 10.2, "lowest_plasma_frequency_eV": 7.25, "highest_plasma_frequency_eV": 7.36, "resistivity_times_mean_free_path_along_best_axis_1e-16_ohm_m2": 9.96, "resistivity_times_mean_free_path_along_worst_axis_1e-16_ohm_m2": 10.3}, "structure": {"cell": {"a": 6.82, "b": 9.148, "c": 6.73}, "sites": [["Mg", "2a", 0, 0, 0], ["In", "2b", 0, 0.5, 0.0174], ["In", "2b", 0, 0.5, 0.4943], ["Sn", "2a", 0, 0, 0.4769], ["Sn", "8e", 0.2349, 0.2512, 0.7474]], "relaxed_in": "r²SCAN", "starting_structure": "a calculated one from the Alexandria database"}, "ground_state": {"method": "r²SCAN", "program": "dft", "energy_above_hull_meV_per_atom": 158, "magnetic_order": "none"}, "notes_on_the_results": {"notes": ["The plasma frequency is 7.36 eV along c, 7.31 along b and 7.25 along a, with a root mean square of 7.30. On their own k-mesh, these sums have 0.50 states per eV and atom at the Fermi level.", "The resistivity times λ is 9.96 × 10⁻¹⁶ Ω m² along b, 10.2 along c and 10.3 along a, with a harmonic mean of 10.2."]}, "run_times": {"this_property": ["r²SCAN single point with band energies (8 atoms, 192 k-points, bands at 64 k-points): 21 s on 4 vCPUs (AMD EPYC).", "r²SCAN single point with band energies, 14 runs (8 atoms, 192 k-points): from 13 s (bands at 171 k-points) to 98 s (bands at 2,489 k-points) on 16 vCPUs (AMD EPYC), summing to 11 min.", "BoltzTraP2, band interpolation and Boltzmann transport, 4 runs (8 atoms): from 9 s (5 bands, 64 irreducible k-points) to 25 s (6 bands, 1,166 irreducible k-points) on 4 vCPUs (AMD EPYC), summing to 75 s.", "BoltzTraP2, band interpolation and Boltzmann transport, 2 runs (8 atoms, 6 bands): 68 s (3,375 irreducible k-points) and 7.6 min (9,955 irreducible k-points) on 32 vCPUs (AMD EPYC).", "Together these used 7.6 vCPU-hours."]}}